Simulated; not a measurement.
{"formula": "Sr5Bi3N", "space_group": "I4/mcm", "property": "electric field gradients and quadrupole couplings", "method": {"name": "r²SCAN+rVV10", "program": "dft", "known_error": "In our tests on 74 crystals, 83 quadrupole couplings of various elements lay typically 10% from the measured ones, and within 25% four times in five, though small ones can be far off."}, "notes": ["The gradients are for atoms at rest. Vzz is the tensor's principal value of largest size. A coupling is the size of eQVzz/h, for the isotope's tabulated quadrupole moment Q (Stone, IAEA, INDC(NDS)-0833, 2021, and for Bi arXiv:2503.19488). A site's number counts its element's sites in the structure's order. The gradients are calculated with harder PAW data than usual, which can change the gradients at elements other than Bi by about a tenth.", "Spin–orbit coupling is left out, which can move the gradients at and beside Bi. In our tests it moved some heavy elements' by next to nothing, and Bi's in Bi₂Se₃ by over half."], "caution": "The crystal's structure or ground state is in some doubt; see the notes after the results.", "values": {"sites": {"Sr1": {"Vzz_1e21_V_per_m2": 6.32, "asymmetry": 0.0, "isotope": "87Sr", "quadrupole_coupling_size_MHz": 46.6, "highest_NQR_line_MHz": 7.77}, "Sr2": {"Vzz_1e21_V_per_m2": -8.58, "asymmetry": 0.43, "isotope": "87Sr", "quadrupole_coupling_size_MHz": 63.3, "highest_NQR_line_MHz": 10.4}, "Bi1": {"Vzz_1e21_V_per_m2": 28.0, "asymmetry": 0.0, "Vzz_axis": "along c", "isotope": "209Bi", "quadrupole_coupling_size_MHz": 286, "highest_NQR_line_MHz": 47.7}, "Bi2": {"Vzz_1e21_V_per_m2": 111, "asymmetry": 0.0, "Vzz_axis": "at right angles to c (towards a neighbouring Bi)", "isotope": "209Bi", "quadrupole_coupling_size_MHz": 1135, "highest_NQR_line_MHz": 189}, "N": {"Vzz_1e21_V_per_m2": -0.7, "asymmetry": 0.0, "isotope": "14N", "quadrupole_coupling_size_MHz": 0.346, "highest_NQR_line_MHz": 0.26}}}, "structure": {"cell": {"a": 8.585, "c": 16.332}, "sites": [["Sr", "4c", 0, 0, 0], ["Sr", "16l", 0.1518, 0.6518, 0.1611], ["Bi", "4a", 0, 0, 0.25], ["Bi", "8h", 0.3727, 0.8727, 0], ["N", "4b", 0, 0.5, 0.25]], "relaxed_in": "r²SCAN+rVV10", "starting_structure": "a calculated one from the Alexandria database"}, "ground_state": {"method": "r²SCAN+rVV10", "program": "dft", "energy_above_hull_meV_per_atom": 42, "magnetic_order": "none"}, "notes_on_the_results": {"notes": ["By Löwdin's projections, Bi1's p orbital along the axis of Vzz holds 1.29 electrons, and the two across it 1.34 each on average; Bi2's p orbital along the axis of Vzz holds 0.90 electrons, and the two across it 1.41 each on average. These counts move charge from anions to cations, so they compare only between sites with like neighbours, and to about 0.03 electron. In our tests such counts followed large changes of a gradient, but not always those of about 10%.", "The remaining notes are on the crystal's structure and ground state.", "Spin–orbit coupling narrows the gap in r²SCAN+rVV10 little, if at all. In our tests on such compounds of Pb, Bi or Po, that gap was typically 20 to 30% narrower than HSE06's, which may itself be too wide."]}, "run_times": {"this_property": ["r²SCAN+rVV10 single point with electric field gradients (18 atoms, 75 k-points, 800 eV cutoff): 72 s on 4 vCPUs (AMD EPYC).", "r²SCAN+rVV10 single point (18 atoms, 75 k-points): 33 s on 4 vCPUs (AMD EPYC).", "Together these used 7.0 vCPU-minutes."]}}